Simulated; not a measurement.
{"pair": "Hf–Tl", "atomic_numbers": [72, 81], "series": ["Short-range repulsion between Hf and another atom", "Short-range repulsion between Tl and another atom"], "about": "The energy of two neutral atoms as they're pushed together, over that of the separate atoms in the same method. It sets how an ion scatters and slows in plasma etching, sputtering and implantation. Each value is that of the lowest electronic state found with the nuclei at rest. A real collision can be too fast to stay in that state, and can eject electrons, and in a solid the neighbours change the last few eV.", "method": "All-electron calculations in PySCF, spin-unrestricted, with scalar relativity (spin-free X2C), Gaussian nuclei, density fitting and no spin–orbit coupling. The basis is Dyall's uncontracted all-electron triple-zeta one, to which we added even-tempered diffuse functions, and d and f functions in its gaps. It has no counterpoise correction. Of the functionals, r²SCAN is the main one, and only ωB97M-V has a term for dispersion.", "search": "At each distance r²SCAN searched the spins and the numbers of filled σ, π, δ and φ orbitals, in the like double-zeta basis, with real orbitals and the symmetry C2v. It moved one electron at a time, tried the neighbouring distances' configurations and orbitals, and tried opposite spins on the two atoms. The other methods ranked up to twelve of its configurations within 2 eV of its lowest, in that basis. Its own lowest few and each of theirs were then run in the triple-zeta basis, where each method gives its lowest. They all start from r²SCAN's orbitals, so they can miss a state that it puts higher or lacks, as where Hartree–Fock would part the two spins further, or slide into another of the same symmetry. No solution's stability was tested, so one may be a saddle point, and too high. For each free atom, up to eight within 2 eV were run in every method. A d-block atom was also run from every high-spin filling of its s and d orbitals, and of their hybrids. Under about 100 eV, Hartree–Fock then made a like search of its own for the pair, and gives the lower of its two results. MP2 and CCSD(T) weren't run on that search's states.", "correlated_methods": "CCSD(T) is unrestricted MP2 in the triple-zeta basis, plus the difference between CCSD(T) and MP2 in the double-zeta one, without its highest empty orbitals. For the pair it's the lowest over the configurations that are lowest in r²SCAN, ωB97M-V or MP2. A run with an amplitude over 0.6 has broken down, and isn't counted, for the pair or for an atom. CCSD(T) also needs the same Hartree–Fock determinant in both bases. So under 100 eV it isn't given where a jump in the difference between their MP2 correlation energies suggests otherwise, as at about 0.2% of points. MP2 and CCSD(T) correlate the outer 37 of the 153 electrons, and are given only at distances where a gap still lies between those and the rest. In MP2 tests of four heavy pairs that freeze shallow shells, that raised the repulsion by up to 4% at 20 to 110 eV, and by up to 16% at a few eV.", "formulas": "ZBL, Kr–C and Molière aren't calculations of this pair. They're the general screened Coulomb formulas that simulators of sputtering and implantation use, with the last two on Firsov's screening length, as in SDTrimSP's manual (Mutzke et al., report IPP 2019-02).", "numerical_checks": "A sample of 89 pairs was searched again, about twice as widely. Atoms with open d shells are the hardest to search, and there is one such atom in 39 of those pairs, and two in 14. Of the sample's 1845 distances, the second search was over 0.05 eV lower at 5 (at worst by 0.08 eV, for Mg–La at 2.2 Å, or 4% of its energy of 2.11 eV), and the first at 4 (at worst by 0.12 eV, for Br–Zr at 2 Å, or 7.1% of its energy of -1.67 eV). At 24 test geometries of 12 pairs, a much finer grid, exact integrals on the same density, and dropping fewer nearly dependent functions each moved r²SCAN's repulsion by at most 0.004 eV, and at most 0.7%.", "lab_check": "This sort of pair hasn't been checked against measurements, which we have only for pairs of noble gases. Pairs of noble gases missed our check against 26 curves of 14 pairs, which were fitted to the scattering of fast beams between 1954 and 1974, and mostly come from one review (Leonas, Sov. Phys. Usp. 15, 266 (1973)). At the middles of those curves, from 0.4 to 78 eV, r²SCAN's closest approach is off by a mean 5.4% (the mark was 5%, the signed mean is +3.7% and the worst 13%), CCSD(T)'s by 5.4% and the ZBL formula's by 9.7%. In its changes between pairs, of a mean 0.61 Å, r²SCAN is off by 21% (the mark was a third), with the right sign in 219 of the 222 over 0.1 Å.", "doubts": ["All the methods lack spin–orbit coupling, which is strong in Hf and Tl. In rough tests of six pairs with W, Pt, Pb or Bi (smeared r²SCAN without spin, in the double-zeta basis), it raised the repulsion by 8 to 48% at 2 to 5 eV, and moved it by up to 5% near 35 eV, and by at most 0.6% over 200 eV. So the last few eV are probably too low, and the free atom's spin needn't be the real one's.", "Some of these results are doubtful; see the notes after them."], "free_atoms_in_r²SCAN": {"Hf": {"spin": 2, "highest_filled_level_eV": -3.78}, "Tl": {"spin": 1, "highest_filled_level_eV": -2.89}}, "energies_eV": [{"distance_Å": 0.45, "r²SCAN": 7706.7, "LDA": 7688.1, "PBE0": 7700.9, "ωB97M-V": 7705.6, "Hartree–Fock": 7709.2, "ZBL": 8958.9, "Kr–C": 7333.4, "Molière": 9418.6}, {"distance_Å": 0.5, "r²SCAN": 5402.8, "LDA": 5387.6, "PBE0": 5398.4, "ωB97M-V": 5402.4, "Hartree–Fock": 5404.7, "ZBL": 6413.9, "Kr–C": 5163.7, "Molière": 6817.1}, {"distance_Å": 0.6, "r²SCAN": 2755.8, "LDA": 2746.1, "PBE0": 2753.2, "ωB97M-V": 2756.0, "Hartree–Fock": 2755.2, "ZBL": 3466.0, "Kr–C": 2701.2, "Molière": 3683.9}, {"distance_Å": 0.7, "r²SCAN": 1522.1, "LDA": 1514.7, "PBE0": 1520.5, "ωB97M-V": 1522.6, "Hartree–Fock": 1523.2, "ZBL": 1975.3, "Kr–C": 1489.3, "Molière": 2050.2}, {"distance_Å": 0.8, "r²SCAN": 879.4, "LDA": 873.6, "PBE0": 878.5, "ωB97M-V": 880.2, "Hartree–Fock": 881.8, "ZBL": 1171.8, "Kr–C": 851.7, "Molière": 1165.2}, {"distance_Å": 0.9, "r²SCAN": 526.2, "LDA": 521.6, "PBE0": 525.9, "ωB97M-V": 527.2, "Hartree–Fock": 529.3, "MP2": 524.7, "CCSD(T)": 526.9, "ZBL": 718.1, "Kr–C": 499.7, "Molière": 672.8}, {"distance_Å": 1.0, "r²SCAN": 325.6, "LDA": 321.9, "PBE0": 325.6, "ωB97M-V": 326.7, "Hartree–Fock": 328.9, "MP2": 324.1, "CCSD(T)": 326.4, "ZBL": 452.4, "Kr–C": 298.7, "Molière": 393.4}, {"distance_Å": 1.1, "r²SCAN": 207.0, "LDA": 204.1, "PBE0": 207.3, "ωB97M-V": 208.3, "Hartree–Fock": 210.4, "MP2": 205.9, "CCSD(T)": 208.0, "ZBL": 292.1, "Kr–C": 181.1, "Molière": 232.3}, {"distance_Å": 1.2, "r²SCAN": 134.5, "LDA": 131.9, "PBE0": 134.8, "ωB97M-V": 135.8, "Hartree–Fock": 137.9, "MP2": 133.7, "CCSD(T)": 135.5, "ZBL": 192.8, "Kr–C": 110.9, "Molière": 138.3}, {"distance_Å": 1.3, "r²SCAN": 88.77, "LDA": 86.52, "PBE0": 89.1, "ωB97M-V": 89.98, "Hartree–Fock": 92.03, "MP2": 88.2, "CCSD(T)": 89.83, "ZBL": 129.9, "Kr–C": 68.5, "Molière": 82.95}, {"distance_Å": 1.4, "r²SCAN": 59.26, "LDA": 57.3, "PBE0": 59.62, "ωB97M-V": 60.42, "Hartree–Fock": 62.39, "MP2": 58.86, "CCSD(T)": 60.32, "ZBL": 89.04, "Kr–C": 42.6, "Molière": 50.04}, {"distance_Å": 1.5, "r²SCAN": 39.89, "LDA": 38.2, "PBE0": 40.28, "ωB97M-V": 40.96, "Hartree–Fock": 42.86, "MP2": 39.63, "CCSD(T)": 40.84, "ZBL": 62.03, "Kr–C": 26.64, "Molière": 30.34}, {"distance_Å": 1.6, "r²SCAN": 26.88, "LDA": 25.04, "PBE0": 27.3, "ωB97M-V": 27.64, "Hartree–Fock": 29.77, "MP2": 26.77, "CCSD(T)": 27.66, "ZBL": 43.83, "Kr–C": 16.74, "Molière": 18.48}, {"distance_Å": 1.8, "r²SCAN": 11.73, "LDA": 10.06, "PBE0": 11.98, "ωB97M-V": 12.2, "Hartree–Fock": 14.53, "MP2": 11.73, "CCSD(T)": 12.18, "ZBL": 22.67, "Kr–C": 6.685, "Molière": 6.93}, {"distance_Å": 2.0, "r²SCAN": 4.544, "LDA": 3.091, "PBE0": 4.713, "ωB97M-V": 4.902, "Hartree–Fock": 6.859, "MP2": 4.697, "CCSD(T)": 4.824, "ZBL": 12.17, "Kr–C": 2.704, "Molière": 2.632}, {"distance_Å": 2.2, "r²SCAN": 1.17, "LDA": -0.088, "PBE0": 1.291, "ωB97M-V": 1.5, "Hartree–Fock": 2.947, "MP2": 0.904, "CCSD(T)": 1.217, "ZBL": 6.718, "Kr–C": 1.105, "Molière": 1.01}, {"distance_Å": 2.4, "r²SCAN": -0.461, "LDA": -1.429, "PBE0": -0.348, "ωB97M-V": -0.076, "Hartree–Fock": 1.074, "MP2": -0.288, "ZBL": 3.781, "Kr–C": 0.455, "Molière": 0.391}, {"distance_Å": 2.6, "r²SCAN": -1.18, "LDA": -2.082, "PBE0": -1.126, "ωB97M-V": -0.828, "Hartree–Fock": 0.185, "MP2": -1.08, "CCSD(T)": -1.095, "ZBL": 2.16, "Kr–C": 0.189, "Molière": 0.152}], "closest_approach": {"about": "The turning point of a head-on collision with that energy in the centre-of-mass frame, by interpolating each method's energies.", "values": [{"energy_eV": 1, "distance_Å": {"r²SCAN": 2.215, "LDA": 2.111, "PBE0": 2.227, "ωB97M-V": 2.249, "Hartree–Fock": 2.411, "MP2": 2.19, "ZBL": 2.881, "Kr–C": 2.222, "Molière": 2.202}, "formulas'_errors_in_%_of_r²SCAN's_distance": {"ZBL": 30.1, "Kr–C": 0.3, "Molière": -0.6}, "of_the_methods_but_Hartree–Fock": {"spread_in_%_of_r²SCAN's_distance": 6.2, "against_ZBL": "all stop the atoms closer together"}}, {"energy_eV": 3, "distance_Å": {"r²SCAN": 2.074, "LDA": 2.004, "PBE0": 2.082, "ωB97M-V": 2.093, "Hartree–Fock": 2.196, "MP2": 2.069, "CCSD(T)": 2.082, "ZBL": 2.482, "Kr–C": 1.977, "Molière": 1.973}, "formulas'_errors_in_%_of_r²SCAN's_distance": {"ZBL": 19.7, "Kr–C": -4.7, "Molière": -4.9}, "of_the_methods_but_Hartree–Fock": {"spread_in_%_of_r²SCAN's_distance": 4.3, "against_ZBL": "all stop the atoms closer together"}}, {"energy_eV": 10, "distance_Å": {"r²SCAN": 1.836, "LDA": 1.801, "PBE0": 1.842, "ωB97M-V": 1.846, "Hartree–Fock": 1.902, "MP2": 1.838, "CCSD(T)": 1.846, "ZBL": 2.065, "Kr–C": 1.712, "Molière": 1.725}, "formulas'_errors_in_%_of_r²SCAN's_distance": {"ZBL": 12.5, "Kr–C": -6.8, "Molière": -6.1}, "of_the_methods_but_Hartree–Fock": {"spread_in_%_of_r²SCAN's_distance": 2.5, "against_ZBL": "all stop the atoms closer together"}}, {"energy_eV": 30, "distance_Å": {"r²SCAN": 1.573, "LDA": 1.558, "PBE0": 1.576, "ωB97M-V": 1.579, "Hartree–Fock": 1.598, "MP2": 1.571, "CCSD(T)": 1.579, "ZBL": 1.713, "Kr–C": 1.475, "Molière": 1.502}, "formulas'_errors_in_%_of_r²SCAN's_distance": {"ZBL": 9.0, "Kr–C": -6.2, "Molière": -4.5}, "of_the_methods_but_Hartree–Fock": {"spread_in_%_of_r²SCAN's_distance": 1.4, "against_ZBL": "all stop the atoms closer together"}}, {"energy_eV": 100, "distance_Å": {"r²SCAN": 1.271, "LDA": 1.265, "PBE0": 1.272, "ωB97M-V": 1.274, "Hartree–Fock": 1.279, "MP2": 1.269, "CCSD(T)": 1.274, "ZBL": 1.369, "Kr–C": 1.221, "Molière": 1.263}, "formulas'_errors_in_%_of_r²SCAN's_distance": {"ZBL": 7.7, "Kr–C": -3.9, "Molière": -0.6}, "of_the_methods_but_Hartree–Fock": {"spread_in_%_of_r²SCAN's_distance": 0.7, "against_ZBL": "all stop the atoms closer together"}}, {"energy_eV": 300, "distance_Å": {"r²SCAN": 1.018, "LDA": 1.015, "PBE0": 1.018, "ωB97M-V": 1.018, "Hartree–Fock": 1.02, "MP2": 1.017, "CCSD(T)": 1.018, "ZBL": 1.094, "Kr–C": 0.999, "Molière": 1.051}, "formulas'_errors_in_%_of_r²SCAN's_distance": {"ZBL": 7.5, "Kr–C": -1.8, "Molière": 3.3}, "of_the_methods_but_Hartree–Fock": {"spread_in_%_of_r²SCAN's_distance": 0.3, "against_ZBL": "all stop the atoms closer together"}}, {"energy_eV": 1000, "distance_Å": {"r²SCAN": 0.776, "LDA": 0.775, "PBE0": 0.776, "ωB97M-V": 0.776, "Hartree–Fock": 0.776, "ZBL": 0.832, "Kr–C": 0.771, "Molière": 0.828}, "formulas'_errors_in_%_of_r²SCAN's_distance": {"ZBL": 7.2, "Kr–C": -0.7, "Molière": 6.7}, "of_the_methods_but_Hartree–Fock": {"spread_in_%_of_r²SCAN's_distance": 0.2, "against_ZBL": "all stop the atoms closer together"}}, {"energy_eV": 3000, "distance_Å": {"r²SCAN": 0.587, "LDA": 0.586, "PBE0": 0.587, "ωB97M-V": 0.587, "Hartree–Fock": 0.587, "ZBL": 0.625, "Kr–C": 0.583, "Molière": 0.635}, "formulas'_errors_in_%_of_r²SCAN's_distance": {"ZBL": 6.5, "Kr–C": -0.6, "Molière": 8.2}, "of_the_methods_but_Hartree–Fock": {"spread_in_%_of_r²SCAN's_distance": 0.1, "against_ZBL": "all stop the atoms closer together"}}]}, "momentum_transfer_cross_section": {"about": "The classical scattering integral of 1 − cos θ over the impact area, at that energy in the centre-of-mass frame, by our own quadrature. A calculated curve counts only where it's positive, so the pair's attraction is left out. The nuclear stopping is the energy that the moving atom loses to one at rest, integrated over the impact area, and so is that area times half its loss in a head-on collision. It's for the elements' mean masses, and leaves out electronic stopping.", "values": [{"energy_eV": 100, "area_Å²": {"r²SCAN": 5.81, "LDA": 5.76, "PBE0": 5.82, "ωB97M-V": 5.85, "Hartree–Fock": 5.89, "MP2": 5.8, "CCSD(T)": 5.85, "ZBL": 6.71, "Kr–C": 5.23, "Molière": 5.54}, "formulas'_errors_in_%_of_r²SCAN's_area": {"ZBL": 15.5, "Kr–C": -9.9, "Molière": -4.7}, "nuclear_stopping": {"Hf on Tl": {"energy_in_the_laboratory_eV": 187, "eV_Å²": {"r²SCAN": 542.0, "ZBL": 626.0}}, "Tl on Hf": {"energy_in_the_laboratory_eV": 215, "eV_Å²": {"r²SCAN": 620.0, "ZBL": 716.0}}}}, {"energy_eV": 300, "area_Å²": {"r²SCAN": 3.78, "LDA": 3.76, "PBE0": 3.78, "ωB97M-V": 3.79, "Hartree–Fock": 3.8, "MP2": 3.77, "CCSD(T)": 3.79, "ZBL": 4.35, "Kr–C": 3.58, "Molière": 3.91}, "formulas'_errors_in_%_of_r²SCAN's_area": {"ZBL": 15.0, "Kr–C": -5.3, "Molière": 3.5}, "nuclear_stopping": {"Hf on Tl": {"energy_in_the_laboratory_eV": 562, "eV_Å²": {"r²SCAN": 1060.0, "ZBL": 1220.0}}, "Tl on Hf": {"energy_in_the_laboratory_eV": 644, "eV_Å²": {"r²SCAN": 1210.0, "ZBL": 1390.0}}}}, {"energy_eV": 1000, "area_Å²": {"r²SCAN": 2.24, "LDA": 2.23, "PBE0": 2.24, "ωB97M-V": 2.24, "Hartree–Fock": 2.24, "ZBL": 2.57, "Kr–C": 2.2, "Molière": 2.5}, "formulas'_errors_in_%_of_r²SCAN's_area": {"ZBL": 15.0, "Kr–C": -1.8, "Molière": 11.7}, "nuclear_stopping": {"Hf on Tl": {"energy_in_the_laboratory_eV": 1873, "eV_Å²": {"r²SCAN": 2090.0, "ZBL": 2400.0}}, "Tl on Hf": {"energy_in_the_laboratory_eV": 2145, "eV_Å²": {"r²SCAN": 2390.0, "ZBL": 2750.0}}}}, {"energy_eV": 3000, "area_Å²": {"r²SCAN": 1.31, "LDA": 1.31, "PBE0": 1.31, "ωB97M-V": 1.31, "Hartree–Fock": 1.31, "ZBL": 1.5, "Kr–C": 1.3, "Molière": 1.53}, "formulas'_errors_in_%_of_r²SCAN's_area": {"ZBL": 14.2, "Kr–C": -0.8, "Molière": 16.5}, "nuclear_stopping": {"Hf on Tl": {"energy_in_the_laboratory_eV": 5620, "eV_Å²": {"r²SCAN": 3670.0, "ZBL": 4190.0}}, "Tl on Hf": {"energy_in_the_laboratory_eV": 6435, "eV_Å²": {"r²SCAN": 4200.0, "ZBL": 4800.0}}}}]}, "electronic_states": {"about": "In r²SCAN. The screening is the energy as a share of the bare nuclei's repulsion. The spin is the excess of electrons with one spin over those with the other, or 2S. Where S² is well over S(S + 1), the determinant mixes several spin states, and its spin needn't be the true ground state's. Other methods' spins are given where their lowest configuration's differs. A dipole is positive if the second atom's end is. The next configuration's energy is over the lowest's, and is given only where one that was run lies within 1 eV. It has to differ in its numbers of σ, π, δ or φ electrons, or of doubly filled orbitals.", "values": [{"distance_Å": 0.45, "screening": 0.0413, "electrons": "49 σ, 64 π, 32 δ, 8 φ", "spin": 1, "S²": 0.76, "highest_filled_level_eV": -3.28, "dipole_D": -1.9, "next_configuration_eV": 0.01, "starts_tried": 18}, {"distance_Å": 0.5, "screening": 0.0322, "electrons": "51 σ, 64 π, 30 δ, 8 φ", "spin": 3, "S²": 3.76, "highest_filled_level_eV": -3.83, "dipole_D": -2.41, "starts_tried": 22}, {"distance_Å": 0.6, "screening": 0.0197, "electrons": "51 σ, 64 π, 30 δ, 8 φ", "spin": 3, "S²": 3.76, "highest_filled_level_eV": -4.01, "dipole_D": -3.8, "next_configuration_eV": 0.82, "starts_tried": 23}, {"distance_Å": 0.7, "screening": 0.0127, "electrons": "52 σ, 63 π, 30 δ, 8 φ", "spin": 3, "S²": 3.78, "highest_filled_level_eV": -4.29, "dipole_D": -6.05, "spin_in_other_methods": {"Hartree–Fock": 5}, "next_configuration_eV": 0.25, "starts_tried": 19}, {"distance_Å": 0.8, "screening": 0.00838, "electrons": "52 σ, 63 π, 30 δ, 8 φ", "spin": 3, "S²": 3.77, "highest_filled_level_eV": -4.21, "dipole_D": -4.93, "spin_in_other_methods": {"Hartree–Fock": 5}, "next_configuration_eV": 0.43, "starts_tried": 22}, {"distance_Å": 0.9, "screening": 0.00564, "electrons": "52 σ, 63 π, 30 δ, 8 φ", "spin": 3, "S²": 3.77, "highest_filled_level_eV": -4.11, "dipole_D": -4.67, "spin_in_other_methods": {"Hartree–Fock": 5}, "next_configuration_eV": 0.29, "starts_tried": 20}, {"distance_Å": 1.0, "screening": 0.00388, "electrons": "52 σ, 63 π, 30 δ, 8 φ", "spin": 3, "S²": 3.76, "highest_filled_level_eV": -4.07, "dipole_D": -4.66, "spin_in_other_methods": {"Hartree–Fock": 5}, "next_configuration_eV": 0.04, "starts_tried": 20}, {"distance_Å": 1.1, "screening": 0.00271, "electrons": "53 σ, 62 π, 30 δ, 8 φ", "spin": 5, "S²": 8.76, "highest_filled_level_eV": -4.34, "dipole_D": -0.16, "spin_in_other_methods": {"ωB97M-V": 3}, "next_configuration_eV": 0.26, "starts_tried": 19}, {"distance_Å": 1.2, "screening": 0.00192, "electrons": "53 σ, 62 π, 30 δ, 8 φ", "spin": 5, "S²": 8.76, "highest_filled_level_eV": -4.56, "dipole_D": -0.78, "next_configuration_eV": 0.48, "starts_tried": 17}, {"distance_Å": 1.3, "screening": 0.00137, "electrons": "53 σ, 62 π, 30 δ, 8 φ", "spin": 5, "S²": 8.76, "highest_filled_level_eV": -4.27, "dipole_D": -1.38, "next_configuration_eV": 0.51, "starts_tried": 17}, {"distance_Å": 1.4, "screening": 0.000988, "electrons": "53 σ, 62 π, 30 δ, 8 φ", "spin": 5, "S²": 8.76, "highest_filled_level_eV": -3.94, "dipole_D": -1.78, "next_configuration_eV": 0.36, "starts_tried": 20}, {"distance_Å": 1.5, "screening": 0.000713, "electrons": "53 σ, 62 π, 30 δ, 8 φ", "spin": 5, "S²": 8.76, "highest_filled_level_eV": -3.62, "dipole_D": -1.91, "spin_in_other_methods": {"ωB97M-V": 3, "CCSD(T)": 3}, "next_configuration_eV": 0.12, "starts_tried": 21}, {"distance_Å": 1.6, "screening": 0.000512, "electrons": "53 σ, 63 π, 29 δ, 8 φ", "spin": 3, "S²": 3.77, "highest_filled_level_eV": -3.71, "dipole_D": -3.65, "spin_in_other_methods": {"LDA": 1, "PBE0": 1, "ωB97M-V": 1, "Hartree–Fock": 5, "CCSD(T)": 1}, "next_configuration_eV": 0.06, "starts_tried": 25}, {"distance_Å": 1.8, "screening": 0.000251, "electrons": "54 σ, 63 π, 28 δ, 8 φ", "spin": 1, "S²": 1.39, "highest_filled_level_eV": -4.15, "dipole_D": -2.02, "spin_in_other_methods": {"Hartree–Fock": 3}, "next_configuration_eV": 0.21, "starts_tried": 20}, {"distance_Å": 2.0, "screening": 0.000108, "electrons": "54 σ, 63 π, 28 δ, 8 φ", "spin": 1, "S²": 1.24, "highest_filled_level_eV": -4.09, "dipole_D": -1.33, "spin_in_other_methods": {"Hartree–Fock": 3}, "next_configuration_eV": 0.21, "starts_tried": 24}, {"distance_Å": 2.2, "screening": 3.07e-05, "electrons": "54 σ, 63 π, 28 δ, 8 φ", "spin": 1, "S²": 1.14, "highest_filled_level_eV": -3.96, "dipole_D": -1.02, "spin_in_other_methods": {"Hartree–Fock": 5}, "next_configuration_eV": 0.05, "starts_tried": 21}, {"distance_Å": 2.4, "screening": -1.32e-05, "electrons": "54 σ, 62 π, 29 δ, 8 φ", "spin": 3, "S²": 3.99, "highest_filled_level_eV": -3.87, "dipole_D": -0.19, "spin_in_other_methods": {"LDA": 1, "Hartree–Fock": 5}, "next_configuration_eV": 0.12, "starts_tried": 20}, {"distance_Å": 2.6, "screening": -3.65e-05, "electrons": "54 σ, 62 π, 29 δ, 8 φ", "spin": 3, "S²": 3.94, "highest_filled_level_eV": -3.79, "dipole_D": -0.3, "spin_in_other_methods": {"MP2": 1}, "next_configuration_eV": 0.11, "starts_tried": 20}]}, "convergence_with_the_basis": [{"distance_Å": 0.6, "r²SCAN_eV": {"double_zeta": 2788.4, "triple_zeta": 2755.8, "quadruple_zeta": 2749.2}, "triple_over_quadruple_in_%": 0.2}, {"distance_Å": 1.0, "r²SCAN_eV": {"double_zeta": 334.1, "triple_zeta": 325.6, "quadruple_zeta": 322.7}, "triple_over_quadruple_in_%": 0.9}, {"distance_Å": 1.6, "r²SCAN_eV": {"double_zeta": 27.41, "triple_zeta": 26.88, "quadruple_zeta": 26.59}, "triple_over_quadruple_in_%": 1.1}, {"distance_Å": 2.0, "r²SCAN_eV": {"double_zeta": 4.623, "triple_zeta": 4.544, "quadruple_zeta": 4.492}, "triple_over_quadruple_in_%": 1.2}], "against_VASP": {"about": "How close VASP's PAW files can come. These are other runs than those above: r²SCAN without spin and with Fermi smearing of 0.3 eV, for the pair and its atoms, so that both codes treat spin and occupations alike. The values are free energies. VASP had its PBE-made files, a cubic box of 11 Å and the stated cutoff. Its error is against PySCF with all electrons, and includes those of its frozen cores, its overlapping spheres, its cutoff and its box, and that of PySCF's basis. The box's reached 3.5% in tests with Cs, at 3 eV. VASP's error is given as a percentage only where the all-electron repulsion is over 3 eV. A null is a run that didn't converge or finish, as VASP's may not where its spheres overlap far.", "values": [{"distance_Å": 1.2, "all_electrons_eV": 135.1, "VASP_eV": {"Hf and Tl at 400 eV": 20.82, "Hf_pv and Tl_d at 400 eV": 100.3, "Hf_sv_GW and Tl_sv_GW at 900 eV": 144.3}, "error_in_%": {"Hf and Tl at 400 eV": -84.6, "Hf_pv and Tl_d at 400 eV": -25.8, "Hf_sv_GW and Tl_sv_GW at 900 eV": 6.8}}, {"distance_Å": 1.3, "all_electrons_eV": 89.39, "VASP_eV": {"Hf and Tl at 400 eV": 17.8, "Hf_pv and Tl_d at 400 eV": 71.76, "Hf_sv_GW and Tl_sv_GW at 900 eV": 95.34}, "error_in_%": {"Hf and Tl at 400 eV": -80.1, "Hf_pv and Tl_d at 400 eV": -19.7, "Hf_sv_GW and Tl_sv_GW at 900 eV": 6.7}}, {"distance_Å": 1.4, "all_electrons_eV": 59.72, "VASP_eV": {"Hf and Tl at 400 eV": 15.24, "Hf_pv and Tl_d at 400 eV": 51.31, "Hf_sv_GW and Tl_sv_GW at 900 eV": 63.13}, "error_in_%": {"Hf and Tl at 400 eV": -74.5, "Hf_pv and Tl_d at 400 eV": -14.1, "Hf_sv_GW and Tl_sv_GW at 900 eV": 5.7}}, {"distance_Å": 1.5, "all_electrons_eV": 40.04, "VASP_eV": {"Hf and Tl at 400 eV": 12.92, "Hf_pv and Tl_d at 400 eV": 36.19, "Hf_sv_GW and Tl_sv_GW at 900 eV": 41.88}, "error_in_%": {"Hf and Tl at 400 eV": -67.7, "Hf_pv and Tl_d at 400 eV": -9.6, "Hf_sv_GW and Tl_sv_GW at 900 eV": 4.6}}, {"distance_Å": 1.6, "all_electrons_eV": 26.77, "VASP_eV": {"Hf and Tl at 400 eV": 10.69, "Hf_pv and Tl_d at 400 eV": 25.06, "Hf_sv_GW and Tl_sv_GW at 900 eV": 27.72}, "error_in_%": {"Hf and Tl at 400 eV": -60.1, "Hf_pv and Tl_d at 400 eV": -6.4, "Hf_sv_GW and Tl_sv_GW at 900 eV": 3.6}}, {"distance_Å": 1.8, "all_electrons_eV": 11.52, "VASP_eV": {"Hf and Tl at 400 eV": 6.323, "Hf_pv and Tl_d at 400 eV": 11.17, "Hf_sv_GW and Tl_sv_GW at 900 eV": 11.73}, "error_in_%": {"Hf and Tl at 400 eV": -45.1, "Hf_pv and Tl_d at 400 eV": -3.0, "Hf_sv_GW and Tl_sv_GW at 900 eV": 1.8}}, {"distance_Å": 2.0, "all_electrons_eV": 4.324, "VASP_eV": {"Hf and Tl at 400 eV": 2.72, "Hf_pv and Tl_d at 400 eV": 4.23, "Hf_sv_GW and Tl_sv_GW at 900 eV": 4.325}, "error_in_%": {"Hf and Tl at 400 eV": -37.1, "Hf_pv and Tl_d at 400 eV": -2.2, "Hf_sv_GW and Tl_sv_GW at 900 eV": 0.0}}, {"distance_Å": 2.2, "all_electrons_eV": 0.939, "VASP_eV": {"Hf and Tl at 400 eV": 0.469, "Hf_pv and Tl_d at 400 eV": 0.904, "Hf_sv_GW and Tl_sv_GW at 900 eV": 0.916}}, {"distance_Å": 2.4, "all_electrons_eV": -0.602, "VASP_eV": {"Hf and Tl at 400 eV": -0.713, "Hf_pv and Tl_d at 400 eV": -0.606, "Hf_sv_GW and Tl_sv_GW at 900 eV": -0.607}}]}, "notes_on_the_results": {"doubts": ["CCSD(T) isn't given at 2.4 Å, where it probably missed its lowest state.", "At 1.6 Å a coupled-cluster amplitude is over 0.25, so one determinant describes the pair poorly, and MP2 and CCSD(T) are less sure there."]}, "run_times": ["a free atom's levels in PySCF, in r²SCAN and then Hartree–Fock, to choose its frozen core, 2 runs (1 atoms): 9 to 20 s each on 16 vCPUs (AMD EPYC).", "all-electron runs of a free atom in PySCF: a search of its configurations in r²SCAN, and then LDA, PBE0, ωB97M-V, Hartree–Fock, MP2 and CCSD(T), 2 runs (1 atoms): 54 to 657 s each on 16 vCPUs (AMD EPYC).", "all-electron runs of the pair at each distance in PySCF: a search of its configurations in r²SCAN, and then LDA, PBE0, ωB97M-V, Hartree–Fock, MP2 and CCSD(T) (2 atoms): 28,026 s on 32 vCPUs (Intel Xeon).", "a search of the pair's configurations, in all-electron Hartree–Fock in PySCF (2 atoms): 15,393 s on 32 vCPUs (AMD EPYC).", "all-electron runs of a free atom in PySCF, from each high-spin filling of its s and d orbitals: r²SCAN, LDA, PBE0, ωB97M-V, Hartree–Fock, MP2 and CCSD(T) (1 atoms): 282 s on 16 vCPUs (AMD EPYC).", "all-electron r²SCAN single points without spin in PySCF, of the pair and its atoms (2 atoms): 696 s on 16 vCPUs (AMD EPYC)."]}